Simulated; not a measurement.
{"formula": "MnPt6Cu5", "space_group": "P2/m", "property": "magnetic ground state among collinear orders", "method": {"name": "r²SCAN", "program": "dft", "known_error": "On metals of V to Ni other than oxides and halides in our tests, it told rightly whether a magnet has a net moment or is an antiferromagnet in 82 of 96, made strong magnets' net moments 14% too large on average, and gave moments to 13 of 22 that have no magnetic order. Its competing phases and elements may have used any of our builds. Put on one zero, their energies agreed within 0.13 meV per atom in nine of ten, but about one magnetic run in fifty ended in another state."}, "notes": ["The moments are spins alone, and a site's is that within a sphere whose radius is about 0.4 of its atom's shortest bond.", "The values with spin–orbit coupling rest on a further run, with no atom moved and the spins started along c. All the others leave it out.", "Plain r²SCAN's moments in the antiferromagnetic metals that we tested were about right where the measured ones are large, but 1 to 2 μB too high where those are about 2 μB or less. Plain r²SCAN also gives moments, small or large, to many metals that have no magnetic order."], "caution": "Some of these results are doubtful; see the notes after them.", "values": {"magnetic_order": "antiferromagnetic", "kind_of_order_is_decided_in_this_method": true, "net_moment_μB_per_formula_unit": 0.0, "site_moments_μB": {"Mn": [3.92, -3.92]}, "with_spin_orbit": {"sizes_of_spin_moments_μB": {"Mn": 3.9}}, "without_it_on_the_same_k_points": {"sizes_of_spin_moments_μB": {"Mn": 3.92}}, "list_of_orders": [{"order": "the ground state's order (spins opposed in all of the Mn–Mn pairs at 4.53 Å, all at 5.53 Å and none at 6.57 Å)", "energy_meV_per_magnetic_atom": -50}, {"order": "spins opposed in all of the Mn–Mn pairs at 4.53 Å, all at 5.53 Å and all at 6.57 Å", "energy_meV_per_magnetic_atom": -47}, {"order": "spins opposed in none of the Mn–Mn pairs at 4.53 Å, all at 5.53 Å and none at 6.57 Å", "energy_meV_per_magnetic_atom": -42}, {"order": "spins opposed in none of the Mn–Mn pairs at 4.53 Å, all at 5.53 Å and all at 6.57 Å", "energy_meV_per_magnetic_atom": -28}, {"order": "parallel spins", "energy_meV_per_magnetic_atom": 0}]}, "structure": {"cell": {"a": 4.532, "b": 5.516, "c": 6.581, "beta": 94.54}, "sites": [["Mn", "1a", 0, 0, 0], ["Pt", "2j", 0.5, 0.2512, 0], ["Pt", "4o", 0.1663, 0.2511, 0.3344], ["Cu", "1b", 0, 0.5, 0], ["Cu", "2m", 0.3361, 0, 0.6646], ["Cu", "2n", 0.3335, 0.5, 0.6689]], "relaxed_in": "r²SCAN", "starting_structure": "a calculated one from the Alexandria database"}, "ground_state": {"method": "r²SCAN", "program": "dft", "energy_above_hull_meV_per_atom": 16}, "notes_on_the_results": {"notes": ["By their coarse meshes of k-points, the list's energies can be several meV off.", "Spins are opposed in all of the Mn–Mn pairs at 4.53 Å and in all at 5.52 Å. The spins form alternating (110) layers, 3.5 Å apart.", "This is the lowest state found from eight collinear starts. The list's distances and energies, per Mn, are from rougher runs with fewer k-points, on the structure relaxed from parallel spins. With the two compared states relaxed and with the full k-points, this state lies 42 meV per Mn below parallel spins. The list leaves out further states, from −22 up."]}}